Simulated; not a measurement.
{"formula": "ZrNiCu4", "space_group": "F-43m", "property": "orbital make-up of the electronic states", "method": {"name": "r²SCAN, with Löwdin's projections of the states", "program": "our DFT code", "known_error": "In our tests on 61 crystals, our DFT code and VASP agreed within 0.05 eV on a centre and 1 point on a share nine times in ten, but another choice of orbitals often changes a share by 10 to 60% of itself, and typically moves a centre by 0.1 eV, or by 0.3 for an early metal's d and 0.7 for a metal's p."}, "notes": ["Our DFT code projects the states on free atoms' orbitals, made orthogonal by Löwdin's method, and our own script averages over energy, so counts and shares are approximate.", "A shell's centre is the mean energy of the middle 80% of its filled states, over all its element's atoms, and its marks are the means around their 10% and 90% points. Its count includes its share of the bonds, so a formally empty shell has one too.", "Energies are from the Fermi level, and states are counted down to −12 eV, or −17 for Zr 4d. A shell may have gaps between its marks, so its centre is a mean and needn't be a level. Weight in a distant band can pull a mark far out, and the centre too.", "Densities of states are of both spins, and are converged to about 5%, except beside narrow peaks and in dips. Those at the Fermi level are averaged over about 0.1 eV, so beside a steep edge they take in its tail."], "caution": "Some of these results are doubtful; see the notes after them.", "values": {"filled_shells": {"Zr 4d": {"electrons_per_atom": 3.3, "centre_eV": -2.56, "lower_mark_eV": -5.3, "upper_mark_eV": -0.3}, "Ni 3d": {"electrons_per_atom": 8.9, "centre_eV": -1.34, "lower_mark_eV": -2.8, "upper_mark_eV": -0.8}, "Cu 3d": {"electrons_per_atom": 9.7, "centre_eV": -3.35, "lower_mark_eV": -4.7, "upper_mark_eV": -1.9}}, "states_at_the_fermi_level_per_eV_per_atom": 0.31, "mean_states_per_eV_per_atom_in_ranges_from_the_fermi_level": {"−1.5 to 0 eV": 1.29, "−0.3 to 0 eV": 0.53, "0 to 0.3 eV": 0.33, "0 to 1.5 eV": 0.31}, "shares_at_the_fermi_level_percent": {"Cu 3d": 22, "Zr 4d": 20, "Ni 3d": 14, "the rest": 43}, "states_at_the_fermi_level_per_eV_per_atom_of_its_element": {"Zr 4d": 0.37, "Ni 3d": 0.26, "Cu 3d": 0.1}}, "structure": {"cell": {"a": 6.775}, "sites": [["Zr", "4a", 0, 0, 0], ["Ni", "4c", 0.25, 0.25, 0.25], ["Cu", "16e", 0.6241, 0.6241, 0.6241]], "relaxed_in": "r²SCAN", "starting_structure": "a calculated one from the Alexandria database"}, "ground_state": {"method": "r²SCAN", "program": "our DFT code", "energy_above_hull_meV_per_atom": 27, "magnetic_order": "none"}, "notes_on_the_results": {"notes": ["Within 1.5 eV of the Fermi level the density of states, per eV and atom and averaged over about 0.1 eV, is highest (3.73) at −1.25 eV. It stays above half of that from −1.43 to −1.07 eV. Within 1.5 eV of the Fermi level it is lowest (0.028) at +0.95 eV.", "The rest of the states lies in shells that aren't named, such as most elements' outer s, or in no orbital, as between the atoms. At the Fermi level it is so large that the named shells are a poor description. Most metals' empty p shells aren't projected on, so their neighbours' counts and shares take in part of that weight."]}, "run_times": {"this_property": ["Our DFT code, r²SCAN single point with density of states (6 atoms, 9×9×9 k-mesh, 17×17×17 k-mesh for the density of states): 32 s on 4 vCPUs (AMD EPYC)."]}}